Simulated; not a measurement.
{"series": "Light atoms in amorphous Ni₅₀Zr₅₀", "what_changes": "the guest", "about": "These values are gathered from the members' own records, and the series may have further members that aren't given here. A pair of members is compared in the methods that have both. The methods disagree on it if two put it in opposite orders, each by more than any stated margin, and it's otherwise too close to tell if one is within that margin. Signs are counted likewise. A percentage is null where the mean size is within the margin. Agreement between methods doesn't show that they're right.", "quantities": [{"quantity": "the solution energy at a cell's lowest site, from the element's gas (or diamond, or α-boron), in eV", "methods_and_checks": [{"for": ["H"], "about": "Plane-wave PAW DFT in VASP 6.6.1, as means over periodic cells of 100 to 120 atoms that learned potentials quenched. The learned potential PET-MAD-S 1.6 mapped the guest's sites and hops. r²SCAN chose among them, and relaxed the lowest site and the highest saddle. PBEsol and RPBE are single points on those structures, scaled to their own volumes of the host, and may themselves prefer others. No value includes vibrations, and the search can miss a lower site or chain. Between the cells of one glass, the activation energy of diffusion has a standard deviation of about 15%. The solution energy's is 0.06 eV for H in alloys and 0.2 eV in nitrides and carbides (of a typical 0.4 eV), 0.2 to 0.3 eV for N, O and F (about 10%), 0.3 to 0.4 eV for B, C and Cl (35 to 50%), and 0.2, 0.45 and 0.7 eV for He, S and Ar (about 20%). Br's is 0.7 eV, as large as its typical value. A smaller difference between two hosts may be chance. Its check against measurements missed. With zero-point terms, the main method's activation energies for H's hops in Pd–Si, Pd–Cu–Si and Fe–Ni–B were off by +32, +43 and −3%, or 26% on average, for a mark of 25% that was set beforehand. Four of those six measurements are of local hops, and against the two of long-range diffusion ours are about 50 and 80% too high. Near room temperature D was too low in all four glasses, by about 4 times (Fe–Ni–B), 30 (Pd–Si), several hundred or more (Ni–P) and 10⁵ (Ni–Zr, whose samples had less Zr and a few per cent of H). As effective barriers those are 34% too high on average, for the same mark, and their differences between the glasses were worse than a guess of none. In Pd–Si, r²SCAN's solution energy matched one that we derived from an isotherm, which is unsure by about 30%, while PBEsol's was 140% deeper and RPBE's about zero. The measured Fe–Ni glasses mostly had P or Mo too. A sample's H may fill its deepest sites, and against heavily loaded Ni–Zr and Ti–Ni our activation energies are about 70% higher."}, {"for": ["O"], "about": "Plane-wave PAW DFT in VASP 6.6.1, as means over periodic cells of 100 to 120 atoms that learned potentials quenched. The learned potential PET-MAD-S 1.6 mapped the guest's sites and hops. r²SCAN chose among them, and relaxed the lowest site and the highest saddle. PBEsol and RPBE are single points on those structures, scaled to their own volumes of the host, and may themselves prefer others. No value includes vibrations, and the search can miss a lower site or chain. Between the cells of one glass, the activation energy of diffusion has a standard deviation of about 15%. The solution energy's is 0.06 eV for H in alloys and 0.2 eV in nitrides and carbides (of a typical 0.4 eV), 0.2 to 0.3 eV for N, O and F (about 10%), 0.3 to 0.4 eV for B, C and Cl (35 to 50%), and 0.2, 0.45 and 0.7 eV for He, S and Ar (about 20%). Br's is 0.7 eV, as large as its typical value. A smaller difference between two hosts may be chance. This sort of case hasn't been checked against measurements. For H in metallic glasses, the same calculation mostly gave barriers that were too high, by 30 to 80%, and too low a D."}], "members": [{"member": "H", "note": "Its record lists doubts.", "r²SCAN": -0.89, "PBEsol": -0.95, "RPBE": -0.66}, {"member": "O", "note": "Its record lists doubts.", "r²SCAN": -5.39, "PBEsol": -5.12, "RPBE": -4.49}], "agreement": {"margin": 0.05, "all methods": {"on_each_member's_sign": {"agree": 2, "disagree": 0}, "on_each_pair's_order": {"agree": 1, "disagree": 0}}, "PBEsol against r²SCAN": {"on_each_member's_sign": {"agree": 2, "disagree": 0}, "on_each_pair's_order": {"agree": 1, "disagree": 0}, "mean_difference": 0.105, "mean_absolute_difference_as_percent_of_the_mean_size": 5.3, "mean_absolute_difference_in_changes_between_members_as_percent_of_their_mean_size": 7.3}, "RPBE against r²SCAN": {"on_each_member's_sign": {"agree": 2, "disagree": 0}, "on_each_pair's_order": {"agree": 1, "disagree": 0}, "mean_difference": 0.565, "mean_absolute_difference_as_percent_of_the_mean_size": 18.0, "mean_absolute_difference_in_changes_between_members_as_percent_of_their_mean_size": 14.9}}}, {"quantity": "the activation energy of permeation: the highest saddle on the lowest endless chain, from the element's gas (or diamond, or α-boron), in eV", "methods_and_checks": [{"for": ["H"], "about": "Plane-wave PAW DFT in VASP 6.6.1, as means over periodic cells of 100 to 120 atoms that learned potentials quenched. The learned potential PET-MAD-S 1.6 mapped the guest's sites and hops. r²SCAN chose among them, and relaxed the lowest site and the highest saddle. PBEsol and RPBE are single points on those structures, scaled to their own volumes of the host, and may themselves prefer others. No value includes vibrations, and the search can miss a lower site or chain. Between the cells of one glass, the activation energy of diffusion has a standard deviation of about 15%. The solution energy's is 0.06 eV for H in alloys and 0.2 eV in nitrides and carbides (of a typical 0.4 eV), 0.2 to 0.3 eV for N, O and F (about 10%), 0.3 to 0.4 eV for B, C and Cl (35 to 50%), and 0.2, 0.45 and 0.7 eV for He, S and Ar (about 20%). Br's is 0.7 eV, as large as its typical value. A smaller difference between two hosts may be chance. Its check against measurements missed. With zero-point terms, the main method's activation energies for H's hops in Pd–Si, Pd–Cu–Si and Fe–Ni–B were off by +32, +43 and −3%, or 26% on average, for a mark of 25% that was set beforehand. Four of those six measurements are of local hops, and against the two of long-range diffusion ours are about 50 and 80% too high. Near room temperature D was too low in all four glasses, by about 4 times (Fe–Ni–B), 30 (Pd–Si), several hundred or more (Ni–P) and 10⁵ (Ni–Zr, whose samples had less Zr and a few per cent of H). As effective barriers those are 34% too high on average, for the same mark, and their differences between the glasses were worse than a guess of none. In Pd–Si, r²SCAN's solution energy matched one that we derived from an isotherm, which is unsure by about 30%, while PBEsol's was 140% deeper and RPBE's about zero. The measured Fe–Ni glasses mostly had P or Mo too. A sample's H may fill its deepest sites, and against heavily loaded Ni–Zr and Ti–Ni our activation energies are about 70% higher."}, {"for": ["O"], "about": "Plane-wave PAW DFT in VASP 6.6.1, as means over periodic cells of 100 to 120 atoms that learned potentials quenched. The learned potential PET-MAD-S 1.6 mapped the guest's sites and hops. r²SCAN chose among them, and relaxed the lowest site and the highest saddle. PBEsol and RPBE are single points on those structures, scaled to their own volumes of the host, and may themselves prefer others. No value includes vibrations, and the search can miss a lower site or chain. Between the cells of one glass, the activation energy of diffusion has a standard deviation of about 15%. The solution energy's is 0.06 eV for H in alloys and 0.2 eV in nitrides and carbides (of a typical 0.4 eV), 0.2 to 0.3 eV for N, O and F (about 10%), 0.3 to 0.4 eV for B, C and Cl (35 to 50%), and 0.2, 0.45 and 0.7 eV for He, S and Ar (about 20%). Br's is 0.7 eV, as large as its typical value. A smaller difference between two hosts may be chance. This sort of case hasn't been checked against measurements. For H in metallic glasses, the same calculation mostly gave barriers that were too high, by 30 to 80%, and too low a D."}], "members": [{"member": "H", "note": "Its record lists doubts.", "r²SCAN": -0.17, "PBEsol": -0.27, "RPBE": 0.0}, {"member": "O", "note": "Its record lists doubts.", "r²SCAN": -3.63, "PBEsol": -3.43, "RPBE": -2.91}], "agreement": {"margin": 0.05, "all methods": {"on_each_member's_sign": {"agree": 1, "disagree": 0, "too_close_to_tell": 1}, "on_each_pair's_order": {"agree": 1, "disagree": 0}}, "PBEsol against r²SCAN": {"on_each_member's_sign": {"agree": 2, "disagree": 0}, "on_each_pair's_order": {"agree": 1, "disagree": 0}, "mean_difference": 0.05, "mean_absolute_difference_as_percent_of_the_mean_size": 7.9, "mean_absolute_difference_in_changes_between_members_as_percent_of_their_mean_size": 8.7}, "RPBE against r²SCAN": {"on_each_member's_sign": {"agree": 1, "disagree": 0, "too_close_to_tell": 1}, "on_each_pair's_order": {"agree": 1, "disagree": 0}, "mean_difference": 0.445, "mean_absolute_difference_as_percent_of_the_mean_size": 23.4, "mean_absolute_difference_in_changes_between_members_as_percent_of_their_mean_size": 15.9}}}, {"quantity": "the activation energy of diffusion: the highest saddle on the lowest endless chain, over the lowest site, in eV", "methods_and_checks": [{"for": ["H"], "about": "Plane-wave PAW DFT in VASP 6.6.1, as means over periodic cells of 100 to 120 atoms that learned potentials quenched. The learned potential PET-MAD-S 1.6 mapped the guest's sites and hops. r²SCAN chose among them, and relaxed the lowest site and the highest saddle. PBEsol and RPBE are single points on those structures, scaled to their own volumes of the host, and may themselves prefer others. No value includes vibrations, and the search can miss a lower site or chain. Between the cells of one glass, the activation energy of diffusion has a standard deviation of about 15%. The solution energy's is 0.06 eV for H in alloys and 0.2 eV in nitrides and carbides (of a typical 0.4 eV), 0.2 to 0.3 eV for N, O and F (about 10%), 0.3 to 0.4 eV for B, C and Cl (35 to 50%), and 0.2, 0.45 and 0.7 eV for He, S and Ar (about 20%). Br's is 0.7 eV, as large as its typical value. A smaller difference between two hosts may be chance. Its check against measurements missed. With zero-point terms, the main method's activation energies for H's hops in Pd–Si, Pd–Cu–Si and Fe–Ni–B were off by +32, +43 and −3%, or 26% on average, for a mark of 25% that was set beforehand. Four of those six measurements are of local hops, and against the two of long-range diffusion ours are about 50 and 80% too high. Near room temperature D was too low in all four glasses, by about 4 times (Fe–Ni–B), 30 (Pd–Si), several hundred or more (Ni–P) and 10⁵ (Ni–Zr, whose samples had less Zr and a few per cent of H). As effective barriers those are 34% too high on average, for the same mark, and their differences between the glasses were worse than a guess of none. In Pd–Si, r²SCAN's solution energy matched one that we derived from an isotherm, which is unsure by about 30%, while PBEsol's was 140% deeper and RPBE's about zero. The measured Fe–Ni glasses mostly had P or Mo too. A sample's H may fill its deepest sites, and against heavily loaded Ni–Zr and Ti–Ni our activation energies are about 70% higher."}, {"for": ["O"], "about": "Plane-wave PAW DFT in VASP 6.6.1, as means over periodic cells of 100 to 120 atoms that learned potentials quenched. The learned potential PET-MAD-S 1.6 mapped the guest's sites and hops. r²SCAN chose among them, and relaxed the lowest site and the highest saddle. PBEsol and RPBE are single points on those structures, scaled to their own volumes of the host, and may themselves prefer others. No value includes vibrations, and the search can miss a lower site or chain. Between the cells of one glass, the activation energy of diffusion has a standard deviation of about 15%. The solution energy's is 0.06 eV for H in alloys and 0.2 eV in nitrides and carbides (of a typical 0.4 eV), 0.2 to 0.3 eV for N, O and F (about 10%), 0.3 to 0.4 eV for B, C and Cl (35 to 50%), and 0.2, 0.45 and 0.7 eV for He, S and Ar (about 20%). Br's is 0.7 eV, as large as its typical value. A smaller difference between two hosts may be chance. This sort of case hasn't been checked against measurements. For H in metallic glasses, the same calculation mostly gave barriers that were too high, by 30 to 80%, and too low a D."}], "members": [{"member": "H", "note": "Its record lists doubts.", "r²SCAN": 0.72, "PBEsol": 0.68, "RPBE": 0.66}, {"member": "O", "note": "Its record lists doubts.", "r²SCAN": 1.76, "PBEsol": 1.69, "RPBE": 1.58}], "agreement": {"margin": 0.05, "all methods": {"on_each_member's_sign": {"agree": 2, "disagree": 0}, "on_each_pair's_order": {"agree": 1, "disagree": 0}}, "PBEsol against r²SCAN": {"on_each_member's_sign": {"agree": 2, "disagree": 0}, "on_each_pair's_order": {"agree": 1, "disagree": 0}, "mean_difference": -0.055, "mean_absolute_difference_as_percent_of_the_mean_size": 4.4, "mean_absolute_difference_in_changes_between_members_as_percent_of_their_mean_size": 2.9}, "RPBE against r²SCAN": {"on_each_member's_sign": {"agree": 2, "disagree": 0}, "on_each_pair's_order": {"agree": 1, "disagree": 0}, "mean_difference": -0.12, "mean_absolute_difference_as_percent_of_the_mean_size": 9.7, "mean_absolute_difference_in_changes_between_members_as_percent_of_their_mean_size": 11.5}}}]}